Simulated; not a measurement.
{"formula": "MgCdPo2", "space_group": "R3m", "property": "band gap", "method": {"name": "HSE06, without phonons or spin–orbit coupling, but for the values that name the coupling", "program": "dft", "known_error": "We have no test against measurement on compounds of Po or At, and in our tests on 56 of Tl, Pb or Bi, HSE06 without spin–orbit coupling missed the measured gap by 0.5 eV on average, and was usually too wide."}, "notes": ["The change that spin–orbit coupling makes to the gap is from HSE06 made self-consistent with it.", "The gap with the coupling is the one to compare with measurement.", "In our tests on 16 gaps under 4 eV, HSE06 with the coupling was 0.2 eV narrower than measured on average, and it can be 1 eV narrower in an ionic crystal.", "The remaining notes are on the crystal's structure and ground state.", "Nearly all the compounds of Po from which the hull is built are copies of like elements' compounds, so a missing competing phase is likelier than usual."], "caution": "Some of these results are doubtful; see the notes after them.", "structure": {"cell": {"a": 4.719, "c": 23.04}, "sites": [["Mg", "3a", 0, 0, 0], ["Cd", "3a", 0, 0, 0.4985], ["Po", "3a", 0, 0, 0.3724], ["Po", "3a", 0, 0, 0.8753]], "relaxed_in": "r²SCAN+rVV10", "starting_structure": "a calculated one, made by putting other elements into a structure from the Materials Project or the Crystallography Open Database, with its cell estimated from like compounds, by learned potentials and a fit to DFT's volumes"}, "values": {"band_gap_eV": 0.88, "gap_type": "direct", "valence_top_at": "Γ", "conduction_bottom_at": "Γ", "least_direct_gap_eV": 0.88, "band_gap_with_spin_orbit_eV": 0.05, "least_direct_gap_with_spin_orbit_eV": 0.05}, "ground_state": {"method": "r²SCAN+rVV10", "program": "dft", "energy_above_hull_meV_per_atom": 4, "band_gap_eV": 0.64, "band_gap_with_spin_orbit_eV": 0.0, "magnetic_order": "none"}, "notes_on_the_results": {"notes": ["In so narrow a gap the coupling may have inverted the bands, which this calculation doesn't check."]}, "run_times": {"this_property": ["HSE06 single point with band energies (4 atoms, 108 k-points, bands at 1 k-point): 32 s on 16 vCPUs (AMD EPYC).", "HSE06+SOC single point (4 atoms, 108 k-points): 93 s on 16 vCPUs (AMD EPYC).", "HSE06+SOC single point with band energies, 3 runs (4 atoms, 108 k-points, bands at 3 k-points): 2.0 to 2.6 min each on 16 vCPUs (AMD EPYC), summing to 6.7 min.", "Together these used 2.3 vCPU-hours."]}}